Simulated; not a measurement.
{"series": "dissociative adsorption, as the crystal changes (reaction: Ge₂H₆(g) → GeH₃* + GeH₃*; face: (001)-2×1; cover of the other sites: H; strain: that of growth on Ge; at the two atoms of one dimer (bare Ge and bare Ge))", "what_changes": "the crystal", "about": "These values are gathered from the members' own records, and the series may have further members that aren't given here. A pair of members is compared in the methods that have both. The methods disagree on it if two put it in opposite orders, each by more than any stated margin, and it's otherwise too close to tell if one is within that margin. Signs are counted likewise. A percentage is null where the mean size is within the margin. Agreement between methods doesn't show that they're right.", "quantities": [{"quantity": "the barrier from the lowest earlier minimum on the surface to the saddle, in eV"}, {"quantity": "the largest rise on the whole way from the reactants to the products, any desorption included, in eV"}, {"quantity": "the saddle's energy from the gas, in eV"}, {"quantity": "the adsorption energy, in eV", "methods_and_checks": [{"for": ["Ge"], "about": "Plane-wave PAW DFT on slabs in the DFT code, with no zero-point terms. A learned potential proposed the structures, r²SCAN+rVV10 converged them, and any other method is a single point on those. This sort of step missed our check against measurements. Against 3 measured activation energies of hydrides' and HCl's sticking on Si(001) and Ge(001), with zero-point terms added and the lowest of our mechanisms for each, r²SCAN+rVV10 was off by 0.33 eV on average (98% of their mean size), and too low in each. On the same structures the error was 0.26 eV (77%) in HSE06-D3(BJ), 0.21 eV (62%) in rev-vdW-DF2, 0.19 eV (57%) in RPBE. An apparent activation energy of sticking is only a rough measure of the saddle's energy from the gas. RPBE has no dispersion term, so can put a state that dispersion binds, as it does a large adsorbed molecule, far too high. The methods' agreement is therefore also counted without it. A value “on a cluster” is a hybrid's on the slab, corrected to the named method on a cluster that is cut from it, and so isn't independent of that hybrid's."}, {"for": ["Ge₀.₈₇₅Sn₀.₁₂₅"], "about": "Plane-wave PAW DFT on slabs in the DFT code, with no zero-point terms. A learned potential proposed the structures, r²SCAN+rVV10 converged them, and any other method is a single point on those. This sort of step missed our check against measurements. Against 3 measured activation energies of hydrides' and HCl's sticking on Si(001) and Ge(001), with zero-point terms added and the lowest of our mechanisms for each, r²SCAN+rVV10 was off by 0.33 eV on average (98% of their mean size), and too low in each. On the same structures the error was 0.26 eV (77%) in HSE06-D3(BJ), 0.21 eV (62%) in rev-vdW-DF2, 0.19 eV (57%) in RPBE. An apparent activation energy of sticking is only a rough measure of the saddle's energy from the gas. RPBE has no dispersion term, so can put a state that dispersion binds, as it does a large adsorbed molecule, far too high. The methods' agreement is therefore also counted without it."}], "members": [{"member": "Ge", "note": "Its own record lists a doubt.", "r²SCAN+rVV10": -0.54, "HSE06-D3(BJ)": -0.73, "rev-vdW-DF2": -0.49, "RPBE": 0.24, "ωB97M-V on a cluster": -0.67}, {"member": "Ge₀.₈₇₅Sn₀.₁₂₅", "r²SCAN+rVV10": -0.54, "HSE06-D3(BJ)": -0.74, "rev-vdW-DF2": -0.47, "RPBE": 0.27}], "agreement": {"margin": 0.03, "all methods but RPBE and ωB97M-V on a cluster": {"on_each_member's_sign": {"agree": 2, "disagree": 0}, "on_each_pair's_order": {"agree": 0, "disagree": 0, "too_close_to_tell": 1}}, "all methods": {"on_each_member's_sign": {"agree": 0, "disagree": 2}, "on_each_pair's_order": {"agree": 0, "disagree": 0, "too_close_to_tell": 1}}, "HSE06-D3(BJ) against r²SCAN+rVV10": {"on_each_member's_sign": {"agree": 2, "disagree": 0}, "on_each_pair's_order": {"agree": 0, "disagree": 0, "too_close_to_tell": 1}, "mean_difference": -0.195, "mean_absolute_difference_as_percent_of_the_mean_size": 36.1, "mean_absolute_difference_in_changes_between_members_as_percent_of_their_mean_size": null}, "rev-vdW-DF2 against r²SCAN+rVV10": {"on_each_member's_sign": {"agree": 2, "disagree": 0}, "on_each_pair's_order": {"agree": 0, "disagree": 0, "too_close_to_tell": 1}, "mean_difference": 0.06, "mean_absolute_difference_as_percent_of_the_mean_size": 11.1, "mean_absolute_difference_in_changes_between_members_as_percent_of_their_mean_size": null}, "RPBE against r²SCAN+rVV10": {"on_each_member's_sign": {"agree": 0, "disagree": 2}, "on_each_pair's_order": {"agree": 0, "disagree": 0, "too_close_to_tell": 1}, "mean_difference": 0.795, "mean_absolute_difference_as_percent_of_the_mean_size": 147.2, "mean_absolute_difference_in_changes_between_members_as_percent_of_their_mean_size": null}}}, {"quantity": "the reaction energy, in eV", "methods_and_checks": [{"for": ["Ge"], "about": "Plane-wave PAW DFT on slabs in the DFT code, with no zero-point terms. A learned potential proposed the structures, r²SCAN+rVV10 converged them, and any other method is a single point on those. This sort of step missed our check against measurements. Against 3 measured activation energies of hydrides' and HCl's sticking on Si(001) and Ge(001), with zero-point terms added and the lowest of our mechanisms for each, r²SCAN+rVV10 was off by 0.33 eV on average (98% of their mean size), and too low in each. On the same structures the error was 0.26 eV (77%) in HSE06-D3(BJ), 0.21 eV (62%) in rev-vdW-DF2, 0.19 eV (57%) in RPBE. An apparent activation energy of sticking is only a rough measure of the saddle's energy from the gas. RPBE has no dispersion term, so can put a state that dispersion binds, as it does a large adsorbed molecule, far too high. The methods' agreement is therefore also counted without it. A value “on a cluster” is a hybrid's on the slab, corrected to the named method on a cluster that is cut from it, and so isn't independent of that hybrid's."}, {"for": ["Ge₀.₈₇₅Sn₀.₁₂₅"], "about": "Plane-wave PAW DFT on slabs in the DFT code, with no zero-point terms. A learned potential proposed the structures, r²SCAN+rVV10 converged them, and any other method is a single point on those. This sort of step missed our check against measurements. Against 3 measured activation energies of hydrides' and HCl's sticking on Si(001) and Ge(001), with zero-point terms added and the lowest of our mechanisms for each, r²SCAN+rVV10 was off by 0.33 eV on average (98% of their mean size), and too low in each. On the same structures the error was 0.26 eV (77%) in HSE06-D3(BJ), 0.21 eV (62%) in rev-vdW-DF2, 0.19 eV (57%) in RPBE. An apparent activation energy of sticking is only a rough measure of the saddle's energy from the gas. RPBE has no dispersion term, so can put a state that dispersion binds, as it does a large adsorbed molecule, far too high. The methods' agreement is therefore also counted without it."}], "members": [{"member": "Ge", "note": "Its own record lists a doubt.", "r²SCAN+rVV10": -2.13, "HSE06-D3(BJ)": -2.34, "rev-vdW-DF2": -1.76, "RPBE": -1.2}, {"member": "Ge₀.₈₇₅Sn₀.₁₂₅", "r²SCAN+rVV10": -2.01, "HSE06-D3(BJ)": -2.23, "rev-vdW-DF2": -1.62, "RPBE": -1.05}], "agreement": {"margin": 0.03, "all methods but RPBE": {"on_each_member's_sign": {"agree": 2, "disagree": 0}, "on_each_pair's_order": {"agree": 1, "disagree": 0}}, "all methods": {"on_each_member's_sign": {"agree": 2, "disagree": 0}, "on_each_pair's_order": {"agree": 1, "disagree": 0}}, "HSE06-D3(BJ) against r²SCAN+rVV10": {"on_each_member's_sign": {"agree": 2, "disagree": 0}, "on_each_pair's_order": {"agree": 1, "disagree": 0}, "mean_difference": -0.215, "mean_absolute_difference_as_percent_of_the_mean_size": 10.4, "mean_absolute_difference_in_changes_between_members_as_percent_of_their_mean_size": 8.3}, "rev-vdW-DF2 against r²SCAN+rVV10": {"on_each_member's_sign": {"agree": 2, "disagree": 0}, "on_each_pair's_order": {"agree": 1, "disagree": 0}, "mean_difference": 0.38, "mean_absolute_difference_as_percent_of_the_mean_size": 18.4, "mean_absolute_difference_in_changes_between_members_as_percent_of_their_mean_size": 16.7}, "RPBE against r²SCAN+rVV10": {"on_each_member's_sign": {"agree": 2, "disagree": 0}, "on_each_pair's_order": {"agree": 1, "disagree": 0}, "mean_difference": 0.945, "mean_absolute_difference_as_percent_of_the_mean_size": 45.7, "mean_absolute_difference_in_changes_between_members_as_percent_of_their_mean_size": 25.0}}}]}